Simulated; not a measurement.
{"formula": "Cu6Se2S", "space_group": "C2/m", "property": "Bader charges", "method": {"name": "r²SCAN, with Bader's analysis of the density", "program": "our DFT code", "known_error": "In our tests on over 100 crystals, our DFT code's and VASP's mean charges of an element differed by 0.01 e in the median, and by about 0.3 e at most, in perchlorates, where our DFT code's match a calculation with all the electrons."}, "notes": ["Sites are numbered by element in the order of the structure's list, and are given only where an element's atoms differ by 0.05 e or more.", "A Bader charge is not an oxidation state: in a salt it's usually smaller, and in an alloy it also counts how the atoms share the space.", "Our own script averages the atoms' charges, and gives any maximum of the density on a bond between two like atoms of a non-metal or metalloid to those atoms.", "Electrons between the atoms, as in an electride, count as an atom's unless the density has a maximum there.", "The remaining notes are on the crystal's structure and ground state.", "r²SCAN puts Cu's and Ag's filled d levels too high, so such a compound's gap is typically 0.6 to 1.1 eV too narrow, and can close."], "structure": {"cell": {"a": 12.662, "b": 3.872, "c": 7.375, "beta": 120.85}, "sites": [["Cu", "4i", 0.0571, 0, 0.3377], ["Cu", "4i", 0.2835, 0, 0.4266], ["Cu", "4i", 0.3819, 0, 0.8398], ["Se", "4i", 0.1648, 0, 0.7052], ["S", "2a", 0, 0, 0]], "relaxed_in": "r²SCAN", "starting_structure": "a calculated one from the Alexandria database"}, "values": {"mean_charges_e": {"Cu": 0.35, "Se": -0.59, "S": -0.89}, "charges_of_unlike_sites_e": {"Cu1": 0.38, "Cu2": 0.26, "Cu3": 0.39}, "mean_basin_volumes_Å3": {"Cu": 13.4, "Se": 27.3, "S": 20.4}}, "ground_state": {"method": "r²SCAN", "program": "our DFT code", "energy_above_hull_meV_per_atom": 86, "magnetic_order": "none"}, "run_times": {"this_property": ["Our DFT code, r²SCAN single point with Bader charges (9 atoms, 640 k-points): 24 s on 16 vCPUs (Intel Xeon)."]}}